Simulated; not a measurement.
{"material": "amorphous Si₇₆N₂₄ at 2.386 g/cm³", "family": "covalent amorphous films", "design": {"base": "Si", "second": "N", "second_percent": 24, "third": null, "third_percent": 0, "fourth": null, "fourth_percent": 0, "packing": 94}, "nominal_atomic_percent": {"N": 24.0, "Si": 76.0}, "method": "One cell of this glass, which learned potentials quenched from the melt and DFT then relaxed. One cell's values scatter about the glass's. Springs hindered gas molecules from forming while it was hot, and where there is Si they also hinder any O from bonding to C or H. The density is an input. So fast a quench leaves far more dangling bonds than a real film has, and the composition may really crystallise or unmix. VASP then calculated the cells in r²SCAN+rVV10 at one k-point, without spin. A cell counts as relaxed if no force is over 0.15 eV/Å. A learned potential proposes how the ions follow a strain or a field, and directions in which it slides are pinned. That can leave one cell's modulus a fifth too high. The moduli are Voigt's averages, an upper bound. Neighbours are counted within 0.4 Å of the sum of their covalent radii but not across four-membered rings, and their means are over the atoms other than hydrogen. The mean bond length averages each kind of bond's median, and leaves out bonds to hydrogen. The formation energy is from the elements' crystals and molecules, whose runs had their own cutoff and k-meshes, with no correction. The electrons' responses are plain r²SCAN's. The spectrum is of independent electrons on a finer mesh, with the empty bands raised by HSE06's shift. The index is at 633 nm, from ε∞ in a finite field, with that spectrum's dispersion. A defect's absorption can pull a cell's index below √ε∞.", "check_against_measurements": {"summary": "Against measurements on deposited films, at their measured densities, this method's mean error, and its root-mean-square error in a change, were: Young's modulus 15% high and 31% (9 cases, and 4 with no value); index 31% high and 76% (10 cases, and 7 with no value); dielectric constant κ 4% low and 23% (13 cases, and 1 with no value). Over amorphous materials of all sorts, they were 1% high and 2% for 50 bond lengths, and 1% high and 13% for 53 coordination numbers. The index did no better than predicting no change. No formation energy or thermal conductivity was compared.", "properties": {"Young's modulus": {"bar": "missed, with an error in a change of 31%, against a bar of 22% and 143% for predicting no change", "least_change_taken_as_resolved": "37%"}, "dielectric constant κ": {"bar": "missed, with an error in a change of 23%, against a bar of 15% and 40% for predicting no change", "least_change_taken_as_resolved": "27%"}, "mean bond length": {"bar": "missed, with an error in a change of 2.7% among films, against a bar of 2% and 22% for predicting no change", "least_change_taken_as_resolved": "4%"}, "mean coordination number": {"bar": "missed, with an error in a change of 13% (15% among films), against a bar of 10% and 69% for predicting no change", "least_change_taken_as_resolved": "17%"}}, "failed": {"refractive index": "an error in a change of 76%, against a bar of 3.5% and 18% for predicting no change"}}, "atoms_in_the_cell": {"N": 24, "Si": 76}, "density_g_per_cm3": 2.386, "youngs_modulus_gpa": 140.292, "mean_coordination": 3.72, "mean_bond_length_angstrom": 2.149, "formation_energy_ev_per_atom": -0.214, "pressure_gpa": -4.434, "bulk_modulus_gpa": 78.57, "shear_modulus_gpa": 58.338, "hse06_gap_between_levels_at_gamma_ev": 0.409, "failures": ["It gave no response to a field. Its gap in r²SCAN is under 0.25 eV, which is too narrow for a finite field."], "structure_from_the_learned_potential": {"cubic_cell_side_angstrom": 11.98, "positions_angstrom": {"N": [[2.785, 3.524, 8.007], [5.34, 2.222, 8.025], [0.391, 5.091, 8.362], [0.211, 0.579, 7.453], [4.343, 10.301, 5.758], [1.306, 7.75, 7.603], [11.105, 2.706, 3.684], [1.88, 1.112, 2.291], [2.065, 5.375, 6.05], [2.185, 10.455, 3.72], [2.638, 7.994, 5.068], [1.733, 10.446, 6.445], [1.934, 3.371, 3.915], [1.206, 0.844, 4.881], [8.196, 1.666, 7.507], [11.534, 7.626, 9.772], [10.59, 2.889, 8.391], [4.223, 3.487, 5.654], [0.929, 7.871, 0.552], [0.461, 3.091, 6.281], [3.567, 5.619, 3.755], [3.261, 0.883, 6.694], [6.048, 0.734, 5.887], [4.067, 0.408, 3.964]], "Si": [[2.742, 9.729, 5.215], [4.459, 6.805, 7.985], [2.319, 0.233, 3.716], [2.979, 4.433, 4.854], [2.529, 7.026, 6.533], [6.158, 9.754, 9.981], [7.031, 1.785, 4.789], [5.888, 3.858, 5.169], [0.634, 2.48, 4.645], [6.298, 7.495, 4.616], [9.495, 5.397, 10.177], [5.336, 5.619, 3.576], [6.554, 1.047, 7.539], [8.391, 7.669, 3.57], [8.813, 5.582, 2.349], [10.659, 1.645, 0.353], [6.191, 2.871, 1.097], [9.146, 1.492, 6.018], [6.264, 6.4, 11.601], [11.276, 2.055, 7.068], [10.195, 11.298, 3.13], [5.791, 9.754, 4.864], [1.058, 9.544, 7.787], [3.866, 2.493, 7.092], [8.868, 8.049, 7.085], [7.689, 8.139, 10.739], [4.448, 0.095, 5.63], [8.934, 2.542, 8.813], [8.925, 1.263, 10.75], [7.348, 10.946, 8.394], [10.097, 7.258, 5.141], [9.203, 8.668, 0.393], [2.994, 10.144, 2.151], [7.387, 4.829, 6.766], [7.614, 4.422, 9.1], [1.829, 11.901, 0.984], [2.29, 2.819, 2.29], [11.965, 6.359, 3.594], [9.838, 6.357, 0.404], [9.729, 7.535, 9.305], [7.516, 1.506, 2.523], [10.018, 1.69, 2.653], [2.438, 5.76, 10.661], [0.397, 8.646, 11.002], [3.848, 3.219, 0.69], [10.627, 10.136, 11.298], [1.605, 0.234, 6.469], [2.538, 7.992, 1.355], [5.621, 3.191, 9.469], [9.526, 11.288, 9.468], [6.803, 11.399, 1.632], [6.565, 1.696, 11.083], [1.403, 4.554, 0.573], [0.807, 6.705, 8.969], [6.661, 6.994, 6.885], [9.798, 11.211, 5.585], [11.138, 11.1, 7.634], [0.04, 6.479, 1.208], [2.228, 9.787, 9.873], [8.487, 9.777, 2.316], [6.623, 5.133, 1.579], [0.388, 2.921, 11.229], [11.343, 4.089, 9.397], [2.561, 1.894, 11.164], [9.388, 5.106, 5.615], [10.529, 4.399, 3.749], [1.386, 4.266, 7.2], [4.055, 7.172, 11.625], [5.626, 11.532, 11.473], [3.238, 11.681, 10.994], [2.388, 6.957, 3.615], [3.745, 4.616, 9.088], [4.195, 8.497, 9.676], [4.994, 11.105, 3.035], [7.862, 10.051, 6.267], [11.478, 11.499, 0.995]]}}, "structure_relaxed_by_dft": {"cubic_cell_side_angstrom": 11.98, "positions_angstrom": {"N": [[2.787, 3.522, 8.018], [5.346, 2.197, 8.022], [0.389, 5.098, 8.357], [0.19, 0.58, 7.432], [4.346, 10.296, 5.77], [1.303, 7.752, 7.599], [11.104, 2.701, 3.669], [1.907, 1.14, 2.273], [2.079, 5.373, 6.053], [2.183, 10.477, 3.735], [2.651, 8.001, 5.069], [1.74, 10.457, 6.445], [1.936, 3.396, 3.889], [1.226, 0.864, 4.871], [8.197, 1.654, 7.501], [11.531, 7.623, 9.782], [10.574, 2.916, 8.349], [4.232, 3.493, 5.658], [0.92, 7.894, 0.542], [0.462, 3.1, 6.265], [3.587, 5.641, 3.77], [3.262, 0.887, 6.685], [6.066, 0.71, 5.885], [4.087, 0.397, 3.963]], "Si": [[2.741, 9.739, 5.223], [4.44, 6.808, 8.028], [2.337, 0.263, 3.698], [2.981, 4.436, 4.84], [2.541, 7.024, 6.539], [6.142, 9.733, 9.979], [7.038, 1.751, 4.772], [5.898, 3.815, 5.143], [0.657, 2.492, 4.626], [6.276, 7.486, 4.632], [9.5, 5.39, 10.217], [5.356, 5.603, 3.549], [6.564, 1.018, 7.545], [8.407, 7.635, 3.643], [8.753, 5.598, 2.362], [10.658, 1.658, 0.332], [6.265, 2.801, 1.119], [9.138, 1.45, 6.006], [6.198, 6.232, 11.442], [11.265, 2.062, 7.043], [10.234, 11.271, 3.132], [5.789, 9.75, 4.87], [1.067, 9.549, 7.787], [3.875, 2.493, 7.097], [8.845, 8.047, 7.165], [7.614, 8.081, 10.788], [4.456, 0.093, 5.636], [8.931, 2.547, 8.803], [8.942, 1.235, 10.724], [7.343, 10.922, 8.402], [10.182, 7.357, 5.185], [9.143, 8.667, 0.405], [2.986, 10.138, 2.179], [7.363, 4.822, 6.739], [7.643, 4.439, 9.089], [1.835, 11.893, 1.007], [2.236, 2.908, 2.204], [0.013, 6.354, 3.586], [9.822, 6.378, 0.429], [9.717, 7.532, 9.358], [7.554, 1.447, 2.528], [10.034, 1.649, 2.638], [2.413, 5.772, 10.708], [0.393, 8.674, 10.998], [3.975, 3.195, 0.775], [10.591, 10.114, 11.303], [1.602, 0.242, 6.461], [2.54, 8.013, 1.335], [5.655, 3.216, 9.435], [9.52, 11.259, 9.471], [6.804, 11.364, 1.619], [6.606, 1.697, 11.068], [1.275, 4.57, 0.598], [0.818, 6.708, 8.979], [6.631, 6.989, 6.918], [9.792, 11.187, 5.581], [11.124, 11.088, 7.627], [0.004, 6.526, 1.213], [2.218, 9.813, 9.884], [8.497, 9.757, 2.36], [6.595, 5.102, 1.52], [0.357, 2.949, 11.217], [11.339, 4.085, 9.386], [2.605, 1.982, 11.253], [9.303, 5.213, 5.477], [10.559, 4.397, 3.744], [1.391, 4.266, 7.199], [4.057, 7.17, 11.66], [5.65, 11.541, 11.457], [3.222, 11.745, 11.008], [2.417, 6.975, 3.604], [3.745, 4.628, 9.112], [4.164, 8.496, 9.704], [5.009, 11.099, 3.039], [7.869, 10.026, 6.265], [11.49, 11.498, 0.956]]}}, "run_times": ["melt and quenches on learned NEPs in LAMMPS, and an anneal on PET-MAD-S 1.6, 6 runs (100 atoms): 3,884 to 4,768 s each on 4 vCPUs (AMD EPYC).", "r²SCAN+rVV10 relaxation in VASP, 6 runs (100 atoms): 493 to 1,340 s each on 16 vCPUs (AMD EPYC, Intel Xeon).", "r²SCAN response to a field in VASP, with no result: 84 s on 16 vCPUs (AMD EPYC).", "r²SCAN+rVV10 elastic constants in VASP, 6 runs (100 atoms): 921 to 1,435 s each on 16 vCPUs (AMD EPYC, Intel Xeon).", "HSE06 levels in VASP, 4 runs (100 atoms): 130 to 325 s each on 16 vCPUs (AMD EPYC, Intel Xeon).", "r²SCAN optical spectrum in VASP, 4 runs (100 atoms): 517 to 743 s each on 16 vCPUs (AMD EPYC, Intel Xeon).", "r²SCAN response to a field in VASP, 3 runs (100 atoms): 1,839 to 2,850 s each on 16 vCPUs (AMD EPYC).", "r²SCAN+rVV10 force constants in VASP, 3 runs (100 atoms): 681 to 891 s each on 16 vCPUs (AMD EPYC, Intel Xeon).", "r²SCAN response to a field in VASP (again, by damped steps, as the Born charges had missed their sum rule) (100 atoms): 8,568 s on 16 vCPUs (AMD EPYC)."]}